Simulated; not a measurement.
{"formula": "CoInF5", "space_group": "C2/c", "property": "orbital make-up of the electronic states", "method": {"name": "r²SCAN+U (U = 2.3 eV on Co), with Löwdin's projections of the states", "program": "our DFT code", "known_error": "In our tests on eleven compounds of Cr to Ni, VASP's U, which acts on other orbitals than our DFT code's, gave the d states 1 to 9 points more of the valence edge, in one made the lowest empty state another band's, and moved the d states' centre up by up to 0.4 eV and the anion's p down by up to 0.6 in the five where those were compared, while another choice of orbitals often changes a share by 10 to 60% of itself."}, "notes": ["Our DFT code projects the states on free atoms' orbitals, made orthogonal by Löwdin's method, and our own script averages over energy, so counts and shares are approximate.", "A shell's centre is the mean energy of the middle 80% of its filled states, over all its element's atoms, and its marks are the means around their 10% and 90% points. Its count includes its share of the bonds, so a formally empty shell has one too.", "What a shell has below the lowest energy that is counted, as in the 2s bands of N, O and F, is left out, so its count can be short.", "Energies are from the valence-band top, and states are counted down to −12 eV, or −17 for In 5s. A shell may have gaps between its marks, so its centre is a mean and needn't be a level. Weight in a distant band can pull a mark far out, and the centre too.", "The U lowers the filled states of the shell that it acts on and raises the empty ones, so these figures depend on its size.", "The shares of the highest filled and the lowest empty state are means over any states that are degenerate with them. Those within 0.3 eV can differ, since a flatter band nearby can outweigh that state.", "These states are calculated without spin–orbit coupling, which would split In 5p.", "The remaining notes are on the crystal's structure and ground state.", "In our tests on five chlorides and bromides, the gap in r²SCAN with a U was up to 1.5 eV too narrow. We have tested no fluoride, whose gap may be several eV too narrow.", "r²SCAN+U can choose the wrong magnetic order, or give one to a crystal that really has none."], "caution": "Some of these results are doubtful; see the notes after them.", "values": {"filled_shells": {"Co 3d": {"electrons_per_atom": 7.1, "centre_eV": -2.11, "lower_mark_eV": -5.4, "upper_mark_eV": -0.1}, "In 5s": {"electrons_per_atom": 0.4, "centre_eV": -6.61, "lower_mark_eV": -7.1, "upper_mark_eV": -3.9}, "In 5p": {"electrons_per_atom": 0.5, "centre_eV": -4.86, "lower_mark_eV": -6.0, "upper_mark_eV": -2.9}, "F 2p": {"electrons_per_atom": 5.6, "centre_eV": -3.88, "lower_mark_eV": -6.0, "upper_mark_eV": -2.4}}, "shares_within_0.3_eV_of_the_valence_band_top_percent": {"Co 3d": 87, "F 2p": 12, "the rest": 1}, "shares_within_0.3_eV_of_the_conduction_band_bottom_percent": {"In 5s": 50, "F 2p": 7, "In 5p": 3, "Co 3d": 1, "the rest": 40}, "shares_of_the_highest_filled_state_percent": {"Co 3d": 85, "F 2p": 15}, "shares_of_the_lowest_empty_state_percent": {"In 5s": 51, "F 2p": 5, "Co 3d": 1, "the rest": 44}}, "structure": {"cell": {"a": 8.71, "b": 6.543, "c": 7.299, "beta": 113.6}, "sites": [["Co", "4a", 0, 0, 0], ["In", "4e", 0, 0.4513, 0.25], ["F", "4e", 0, 0.1237, 0.25], ["F", "8f", 0.015, 0.3152, 0.9618], ["F", "8f", 0.2469, 0.0408, 0.6348]], "relaxed_in": "r²SCAN+U (U = 2.3 eV on Co)", "starting_structure": "a calculated one from the Alexandria database"}, "ground_state": {"method": "r²SCAN+U", "program": "our DFT code", "energy_above_hull_meV_per_atom": 32, "magnetic_order": "antiferromagnetic"}, "notes_on_the_results": {"notes": ["The rest of the states lies in shells that aren't named, such as most elements' outer s, or in no orbital, as between the atoms. At the conduction-band bottom it is so large that the named shells are a poor description. Most metals' empty p shells aren't projected on, so their neighbours' counts and shares take in part of that weight.", "The remaining notes are on the crystal's structure and ground state.", "The electrons with a U may settle in several states, and this is the lowest that a search found in this cell."]}, "run_times": {"this_property": ["Our DFT code, r²SCAN+U single point with density of states (28 atoms, 60 k-points, 594-point k-mesh for the density of states, spin-polarised): 2.0 min on 16 vCPUs (AMD EPYC)."]}}